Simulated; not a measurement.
{"material": "amorphous Si₀.₉Dy₀.₁O₁.₁₉N₀.₅₁ on 4H-SiC", "family": "amorphous insulators on GaN and silicon carbide", "design": {"channel": "4H-SiC", "host": "Si", "guest": "Dy", "share": 0.1, "nitrogen": 0.3}, "what": "one cell of amorphous Si₀.₉Dy₀.₁O₁.₁₉N₀.₅₁", "formula": "Dy4N22O51Si39", "method": "Quenched from the melt with the learned potential PET-MAD, which also gave the vibrations, and relaxed with its cell in r²SCAN (our DFT code). The gap with vibrations is from one snapshot, so its difference from the gap at rest is noisy. A gap is at Γ. It passes over one filled level for every 20 anions, and up to as many empty ones that are spread over fewer than ten atoms. The optical permittivity is from r²SCAN in VASP.", "check_against_measurements": {"summary": "Barriers for holes were compared with 18 photoemission values from three groups, mostly of simple oxides on GaN. A change of insulator within one group's values was 0.63 eV off, against 1.03 eV for predicting no change, but among the metal oxides alone it was hardly better than predicting no change. Barriers for electrons failed the same check (1.6 eV off, no better than no change), and oxynitrides, the interface's own dipole and the other properties are unchecked.", "properties": {"barrier for holes": {"bar": "missed, with an error in a change of 0.63 eV, where 0.5 was allowed and predicting no change gives 1.03", "least_change_taken_as_resolved": "0.65 eV"}}, "failed": {"barrier for electrons": "an error in a change of 1.63 eV, against a bar of 0.50 and 1.60 for predicting no change"}}, "known_limit": "Against 12 measured cases on GaN and SiC, ten of this method's conduction edges were within about 0.8 eV, as often high as low. MgO's was about 3 eV too low, and that of an oxide of Al and Ti 1.5 eV too high. So a change in the barrier for electrons between insulators was no better than predicting none. Where our DFT code holds a lanthanide's 4f shell in the core, it uses pslibrary's PAW files with an added f projector. That projector was set by agreement with VASP, so a repeat in VASP isn't wholly independent.", "caveats": ["The learned potential treated Dy as Y. DFT has Dy with its 4f shell in the core, so the edges leave out any 4f levels.", "By our own rule, a cell is partly crystallised if its cations' strongest Bragg peak is over half a perfect crystal's. Glassy ones have 0.15 to 0.4 of it, and some lie between.", "The hybrid's gaps of these glasses can miss those of real films by about 2 eV either way. Silica's is 9.9 eV against a measured 8.9 (Afanas'ev and Stesmans, 2000), and MgO's barriers on GaN are 2.3 eV for holes and 0.1 for electrons, against a measured 1.2 and 2.8 (Supardan and colleagues, 2019)."], "quench_ps": 13.8, "partly_crystallised": false, "density_g_cm3": 2.97, "optical_permittivity_zz": 2.649, "gap_ev": {"r2scan": 4.259, "hse06": 5.234, "dielectric_dependent_pbe0": 7.135, "dielectric_dependent_pbe0_with_vibrations": 6.866}, "cations": {"Dy": {"anions_around": 6.5, "median_bond_angstrom": 2.401}, "Si": {"anions_around": 3.974, "median_bond_angstrom": 1.65}}, "largest_force_left_ev_angstrom": 0.043, "structure_from_learned_potential": {"lattice_angstrom": [[11.726, 0.0, 0.0], [0.0, 11.726, 0.0], [0.0, 0.0, 11.726]], "sites_fractional": [["Si", 0.6758, 0.1927, 0.4953], ["O", 0.3702, 0.1476, 0.8932], ["O", 0.6987, 0.2415, 0.6252], ["O", 0.4023, 0.5725, 0.651], ["N", 0.9597, 0.6255, 0.6532], ["O", 0.6179, 0.9948, 0.0804], ["Si", 0.2829, 0.8144, 0.4152], ["Dy", 0.6887, 0.435, 0.5945], ["N", 0.3562, 0.552, 0.4235], ["Si", 0.881, 0.8027, 0.472], ["N", 0.3579, 0.361, 0.7977], ["O", 0.116, 0.2592, 0.6124], ["Si", 0.1297, 0.1352, 0.9193], ["Si", 0.0855, 0.9221, 0.8094], ["O", 0.465, 0.0479, 0.2314], ["O", 0.262, 0.7211, 0.3156], ["O", 0.5767, 0.428, 0.157], ["Si", 0.5127, 0.9191, 0.8005], ["O", 0.6352, 0.977, 0.8566], ["O", 0.5822, 0.876, 0.4656], ["Si", 0.379, 0.8218, 0.0217], ["Si", 0.8059, 0.4301, 0.8974], ["N", 0.7182, 0.3082, 0.4244], ["O", 0.1577, 0.8515, 0.4586], ["Si", 0.5196, 0.3135, 0.1097], ["Si", 0.2176, 0.3849, 0.8575], ["O", 0.9325, 0.3231, 0.332], ["N", 0.8008, 0.8745, 0.3747], ["O", 0.1033, 0.6509, 0.8082], ["N", 0.5411, 0.1515, 0.4822], ["O", 0.7848, 0.7655, 0.5712], ["N", 0.6792, 0.0274, 0.2992], ["O", 0.9922, 0.1287, 0.9238], ["O", 0.1775, 0.307, 0.1672], ["Si", 0.4396, 0.2524, 0.4821], ["Si", 0.8177, 0.6847, 0.6941], ["O", 0.3372, 0.9299, 0.3568], ["N", 0.1099, 0.4364, 0.7643], ["O", 0.7737, 0.1185, 0.9968], ["Si", 0.1632, 0.1688, 0.1655], ["Si", 0.3379, 0.6083, 0.2896], ["O", 0.0496, 0.4653, 0.5281], ["Si", 0.3417, 0.9917, 0.2305], ["N", 0.3198, 0.1785, 0.507], ["N", 0.4231, 0.0049, 0.7191], ["N", 0.8912, 0.537, 0.8579], ["Si", 0.45, 0.2565, 0.8617], ["Dy", 0.5517, 0.7155, 0.5725], ["O", 0.9495, 0.9711, 0.7886], ["O", 0.5924, 0.2078, 0.16], ["Dy", 0.8069, 0.9537, 0.6663], ["Si", 0.5584, 0.7096, 0.1702], ["Si", 0.1274, 0.3954, 0.623], ["Si", 0.6549, 0.8868, 0.3486], ["O", 0.7964, 0.1581, 0.7921], ["Si", 0.2933, 0.5719, 0.5548], ["N", 0.9506, 0.908, 0.5402], ["O", 0.3728, 0.7853, 0.5149], ["Si", 0.8989, 0.862, 0.8818], ["Si", 0.473, 0.4608, 0.4486], ["Si", 0.0911, 0.9191, 0.5586], ["O", 0.5038, 0.7677, 0.0588], ["Si", 0.0111, 0.5437, 0.793], ["O", 0.2489, 0.0928, 0.2415], ["O", 0.7453, 0.4642, 0.0187], ["O", 0.8136, 0.9071, 0.9799], ["O", 0.3286, 0.9016, 0.1281], ["N", 0.4807, 0.373, 0.5756], ["O", 0.6028, 0.8103, 0.251], ["N", 0.2914, 0.7114, 0.9958], ["N", 0.1853, 0.0243, 0.838], ["O", 0.5623, 0.8194, 0.7205], ["N", 0.119, 0.8471, 0.6883], ["N", 0.2751, 0.5318, 0.1802], ["O", 0.1439, 0.0456, 0.5681], ["O", 0.5574, 0.2126, 0.786], ["Si", 0.1788, 0.1729, 0.5202], ["N", 0.7164, 0.3852, 0.7917], ["Si", 0.8009, 0.0227, 0.379], ["Si", 0.5936, 0.0739, 0.1925], ["Si", 0.0991, 0.7046, 0.6814], ["O", 0.7579, 0.073, 0.5064], ["O", 0.9107, 0.0954, 0.3564], ["O", 0.0341, 0.8435, 0.9164], ["Si", 0.2632, 0.5889, 0.0436], ["O", 0.9492, 0.6825, 0.4378], ["O", 0.4633, 0.6416, 0.2438], ["O", 0.7794, 0.4621, 0.2491], ["O", 0.8794, 0.3148, 0.9378], ["O", 0.0312, 0.1608, 0.2], ["O", 0.5815, 0.5442, 0.468], ["N", 0.8277, 0.791, 0.7847], ["O", 0.8431, 0.4887, 0.4694], ["O", 0.5134, 0.3096, 0.9719], ["Si", 0.9531, 0.5641, 0.5141], ["Si", 0.8135, 0.3888, 0.3618], ["O", 0.7091, 0.6036, 0.673], ["N", 0.4065, 0.9093, 0.9076], ["Si", 0.3825, 0.424, 0.6693], ["N", 0.26, 0.4353, 0.5922], ["Si", 0.8658, 0.1818, 0.9151], ["O", 0.3854, 0.3201, 0.1411], ["Si", 0.3377, 0.0216, 0.8358], ["Si", 0.9932, 0.2001, 0.3262], ["Si", 0.7064, 0.9977, 0.9765], ["Dy", 0.4305, 0.0046, 0.5295], ["N", 0.2389, 0.4557, 0.9867], ["O", 0.1054, 0.1983, 0.4046], ["O", 0.6657, 0.6288, 0.1447], ["O", 0.4521, 0.3459, 0.3719], ["Si", 0.6971, 0.4944, 0.1417], ["O", 0.1684, 0.2608, 0.8857], ["O", 0.1855, 0.6536, 0.5846], ["Si", 0.6899, 0.2498, 0.7629], ["Si", 0.272, 0.3952, 0.1239], ["O", 0.1798, 0.1111, 0.0436]]}, "structure_after_r2scan": {"lattice_angstrom": [[11.588, 0.157, -0.317], [0.157, 11.768, -0.08], [-0.317, -0.08, 11.775]], "sites_fractional": [["Si", 0.6768, 0.1981, 0.4938], ["O", 0.3773, 0.1473, 0.8911], ["O", 0.7057, 0.2463, 0.6244], ["O", 0.4012, 0.5704, 0.651], ["N", 0.961, 0.6255, 0.6511], ["O", 0.6345, 0.9908, 0.0845], ["Si", 0.2882, 0.82, 0.408], ["Dy", 0.691, 0.4386, 0.5947], ["N", 0.3455, 0.5511, 0.4226], ["Si", 0.8843, 0.8048, 0.4704], ["N", 0.3598, 0.3592, 0.7949], ["O", 0.1127, 0.2591, 0.6013], ["Si", 0.1334, 0.1396, 0.9176], ["Si", 0.0929, 0.9218, 0.8107], ["O", 0.4521, 0.0444, 0.1989], ["O", 0.2629, 0.7269, 0.3082], ["O", 0.5856, 0.4253, 0.1466], ["Si", 0.5137, 0.9084, 0.8107], ["O", 0.6368, 0.9729, 0.8623], ["O", 0.5912, 0.8905, 0.4954], ["Si", 0.3737, 0.8221, 0.0267], ["Si", 0.8063, 0.4366, 0.8992], ["N", 0.7094, 0.3144, 0.424], ["O", 0.165, 0.8577, 0.456], ["Si", 0.5245, 0.3111, 0.1049], ["Si", 0.219, 0.3824, 0.8504], ["O", 0.9272, 0.3122, 0.3451], ["N", 0.7943, 0.8758, 0.3771], ["O", 0.1075, 0.6473, 0.8087], ["N", 0.5419, 0.1511, 0.4878], ["O", 0.7917, 0.7705, 0.5684], ["N", 0.6559, 0.0213, 0.3082], ["O", 0.9953, 0.1337, 0.9258], ["O", 0.182, 0.3149, 0.1754], ["Si", 0.4368, 0.2521, 0.4828], ["Si", 0.8218, 0.6907, 0.6896], ["O", 0.3438, 0.9312, 0.3494], ["N", 0.1103, 0.4354, 0.7542], ["O", 0.7782, 0.1204, 0.9999], ["Si", 0.1621, 0.1789, 0.1661], ["Si", 0.3306, 0.6065, 0.2883], ["O", 0.0485, 0.467, 0.5193], ["Si", 0.3317, 0.9908, 0.2223], ["N", 0.3173, 0.1792, 0.505], ["N", 0.4232, 0.9954, 0.7255], ["N", 0.8974, 0.5322, 0.8543], ["Si", 0.4546, 0.2529, 0.8566], ["Dy", 0.5507, 0.7164, 0.5807], ["O", 0.9547, 0.9737, 0.7868], ["O", 0.5917, 0.2029, 0.1634], ["Dy", 0.8139, 0.957, 0.6561], ["Si", 0.551, 0.7042, 0.1929], ["Si", 0.1271, 0.394, 0.6149], ["Si", 0.6439, 0.888, 0.3696], ["O", 0.795, 0.1612, 0.797], ["Si", 0.288, 0.5684, 0.5528], ["N", 0.9584, 0.9094, 0.5377], ["O", 0.3801, 0.7907, 0.5107], ["Si", 0.9079, 0.8665, 0.8797], ["Si", 0.4667, 0.4594, 0.4503], ["Si", 0.1016, 0.9177, 0.5613], ["O", 0.4976, 0.7774, 0.0884], ["Si", 0.0129, 0.5427, 0.7877], ["O", 0.2408, 0.0938, 0.2455], ["O", 0.751, 0.4859, 0.0172], ["O", 0.829, 0.911, 0.9803], ["O", 0.303, 0.9002, 0.1217], ["N", 0.4813, 0.3726, 0.5759], ["O", 0.5809, 0.791, 0.2972], ["N", 0.2968, 0.7069, 0.9907], ["N", 0.189, 0.0251, 0.8427], ["O", 0.5568, 0.7998, 0.74], ["N", 0.1264, 0.8442, 0.6914], ["N", 0.2657, 0.5348, 0.1743], ["O", 0.1589, 0.0412, 0.5808], ["O", 0.5573, 0.2129, 0.7754], ["Si", 0.1765, 0.1649, 0.5197], ["N", 0.712, 0.3899, 0.7928], ["Si", 0.7928, 0.0222, 0.3702], ["Si", 0.5859, 0.0681, 0.188], ["Si", 0.1024, 0.703, 0.6841], ["O", 0.7727, 0.0849, 0.4969], ["O", 0.8904, 0.0884, 0.3139], ["O", 0.0459, 0.8453, 0.9155], ["Si", 0.263, 0.5878, 0.037], ["O", 0.948, 0.682, 0.4353], ["O", 0.4595, 0.6214, 0.2459], ["O", 0.7857, 0.4579, 0.2481], ["O", 0.8741, 0.3184, 0.9487], ["O", 0.0277, 0.1746, 0.1914], ["O", 0.5738, 0.5436, 0.4726], ["N", 0.8346, 0.7967, 0.7802], ["O", 0.8372, 0.4911, 0.4688], ["O", 0.5248, 0.3005, 0.9684], ["Si", 0.9498, 0.5658, 0.511], ["Si", 0.809, 0.3866, 0.3644], ["O", 0.7134, 0.6102, 0.6669], ["N", 0.4099, 0.9075, 0.9167], ["Si", 0.385, 0.4235, 0.6695], ["N", 0.2592, 0.4332, 0.5888], ["Si", 0.8654, 0.186, 0.9215], ["O", 0.3894, 0.325, 0.1307], ["Si", 0.3421, 0.0198, 0.8402], ["Si", 0.9828, 0.1888, 0.318], ["Si", 0.7156, 0.9981, 0.9794], ["Dy", 0.4289, 0.0085, 0.5379], ["N", 0.2364, 0.454, 0.9808], ["O", 0.0901, 0.1628, 0.406], ["O", 0.6639, 0.6311, 0.1615], ["O", 0.4426, 0.3442, 0.3733], ["Si", 0.701, 0.4985, 0.1404], ["O", 0.1696, 0.2593, 0.8718], ["O", 0.183, 0.6548, 0.5835], ["Si", 0.689, 0.2548, 0.7605], ["Si", 0.2702, 0.3977, 0.1202], ["O", 0.1898, 0.1295, 0.0438]]}, "run_times": ["r²SCAN and HSE06 on the channel's crystal in our DFT code (8 atoms): 8 s on 16 vCPUs (Intel Xeon).", "melt, quench and vibrations of the glass with PET-MAD, 6 runs (116 atoms): 1,328 to 1,406 s each on 4 vCPUs (Intel Xeon).", "r²SCAN relaxation of the glass in our DFT code, 6 runs (116 atoms): 171 to 316 s each on 16 vCPUs (Intel Xeon).", "levels of the glass in our DFT code, once with HSE06 and twice with dielectric-dependent PBE0, 6 runs (116 atoms): 232 to 389 s each on 16 vCPUs (Intel Xeon).", "melt and quench of the insulator on the channel with PET-MAD, 10 runs (289 atoms): 1,387 to 4,582 s each on 16 vCPUs (AMD EPYC).", "r²SCAN relaxation of the stack in our DFT code, 10 runs (385 atoms): 155 to 353 s each on 16 vCPUs (Intel Xeon)."]}